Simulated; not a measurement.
{"formula": "Cs3Mo2I9", "space_group": "P6_3/mmc", "property": "magnetic ground state among collinear orders", "method": {"name": "r²SCAN+U+rVV10 (U = 2.7 eV on Mo)", "program": "dft", "known_error": "On oxides and halides with a U in our tests, it told rightly whether a magnet has a net moment or is an antiferromagnet in 158 of 184, missed measured ordered moments by 0.3 μB on average, and gave an order to 10 of 11 that really have none. Its competing phases and elements may have used any of our builds. Put on one zero, their energies agreed within 0.13 meV per atom in nine of ten, but about one magnetic run in fifty ended in another state."}, "notes": ["The moments are spins alone, and a site's is that within a sphere whose radius is about 0.4 of its atom's shortest bond. That holds only a third to three quarters of a 4d or 5d ion's spin.", "The values with spin–orbit coupling rest on a further run, with no atom moved and the spins started along c. All the others leave it out."], "caution": "Some of these results are doubtful; see the notes after them.", "values": {"magnetic_order": "antiferromagnetic", "kind_of_order_is_decided_in_this_method": true, "net_moment_μB_per_formula_unit": 0.0, "site_moments_μB": {"Mo": [2.48, -2.48]}, "with_spin_orbit": {"sizes_of_spin_moments_μB": {"Mo": 2.48}}, "without_it_on_the_same_k_points": {"sizes_of_spin_moments_μB": {"Mo": 2.48}}, "list_of_orders": [{"order": "the ground state's order (spins opposed in all of the Mo–Mo pairs at 3.54 Å and 2/3 at 8.13 Å)", "energy_meV_per_magnetic_atom": -31}, {"order": "spins opposed in all of the Mo–Mo pairs at 3.54 Å and 5/9 at 8.13 Å", "energy_meV_per_magnetic_atom": -31}, {"order": "spins opposed in all of the Mo–Mo pairs at 3.54 Å and 1/3 at 8.13 Å", "energy_meV_per_magnetic_atom": -29}, {"order": "spins opposed in all of the Mo–Mo pairs at 3.54 Å and none at 8.13 Å", "energy_meV_per_magnetic_atom": -27}, {"order": "parallel spins", "energy_meV_per_magnetic_atom": 0}]}, "structure": {"cell": {"a": 8.124, "c": 20.361}, "sites": [["Cs", "2b", 0, 0, 0.25], ["Cs", "4f", "1/3", "2/3", 0.0709], ["Mo", "4f", "1/3", "2/3", 0.663], ["I", "6h", 0.5035, 0.007, 0.25], ["I", "12k", 0.169, 0.338, 0.5872]], "relaxed_in": "r²SCAN+U+rVV10 (U = 2.7 eV on Mo)", "starting_structure": "a measured one from the Crystallography Open Database"}, "ground_state": {"method": "r²SCAN+U+rVV10", "program": "dft", "energy_above_hull_meV_per_atom": 0}, "notes_on_the_results": {"notes": ["By their coarse meshes of k-points, the list's energies can be several meV off.", "Spins are opposed in all of the Mo–Mo pairs at 3.54 Å. The spins form alternating (102) layers, 2.0 Å apart.", "This is the lowest state found from 17 collinear starts. The list's distances and energies, per Mo, are from rougher runs with fewer k-points, on one structure close to the final one. With the two compared states relaxed and with the full k-points, this state lies 22 meV per Mo below parallel spins. The list leaves out further states, from −3.4 up.", "A U works against bonds between atoms of Mo or W, and favours moments in their place. In our tests the U stretched the Mo–Mo pairs of four halides 0.6 to 0.7 Å beyond their measured lengths, which r²SCAN alone missed by 0.2 to 0.3. It stretched two other crystals' by 0.2, and left several as they were. In this crystal, atoms of Mo or W have moments, and their polyhedra share edges or faces. Not all such neighbours really bond. But if these do, their moments, their couplings and the gap may be false, and a form with shorter bonds may be more stable.", "The ground state's band edges weren't searched for again with spin–orbit coupling, so its gap with that may be too wide.", "The gap in r²SCAN+U+rVV10 may be too narrow, but a U on Mo or W can also open a gap in a crystal that is really a metal."]}}